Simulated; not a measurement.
{"formula": "CaWO4", "space_group": "I4_1/a", "property": "relaxed structure and ground state", "method": {"name": "r²SCAN+D4", "program": "dft", "in_general": "The crystal is relaxed with density functional theory in a plane-wave PAW code, using r²SCAN+D4, with spin. That is r²SCAN, a meta-GGA functional, with the D4 correction for dispersion forces. DFT starts from a learned potential's guess (PET-MAD or PET-OMat) where that lies near the starting structure, and from the starting structure too where the guess goes far. A few collinear magnetic orders are tried wherever a moment survives, and the relaxation keeps the starting symmetry unless such an order lowers it. All this is at 0 K, for perfectly ordered crystals, without zero-point energy, spin–orbit coupling or a Hubbard U. D4 adds an attraction between pairs of atoms, whose strength goes by their elements, their numbers of neighbours and their estimated charges, and a term for triples. For many elements the pairs' strength can change abruptly with the number of neighbours, which put steps of up to 40 meV per atom in the energies of their measured crystals as we scaled the cells. Such steps turned up with Be, Na, Mg, K, Ca, Cr, Mn, Fe, Co, Ni, Rb, Sr, Tc, Ru, Pd, In, Sn, Cs, Ba, Eu, Re, Os, Tl and Pb, though seldom with some of them. Smaller ones, of up to about 7 meV per atom, also turned up with some of the other elements, most often Mo and W."}, "notes": ["The dispersion term of r²SCAN+D4 can change abruptly with an atom's number of neighbours. As we scaled measured crystals' cells, this put steps of up to 25 meV per atom in the energies of some with Ca. We didn't check this crystal or its elements' references for such a step. One could make its cell and energy wrong."], "values": {"volume_Å3_per_atom": 12.98, "density_g_per_cm3": 6.14, "formation_energy_eV_per_atom": -2.907, "band_gap_eV": 4.6, "least_direct_gap_eV": 4.6, "magnetic_order": "none"}, "structure": {"origin_choice": 2, "cell": {"a": 5.242, "c": 11.334}, "sites": [["Ca", "4a", 0, 0.25, 0.125], ["W", "4b", 0, 0.25, 0.625], ["O", "16f", 0.153, 0.0082, 0.7109]], "relaxed_in": "r²SCAN+D4", "starting_structure": "a measured one from the Crystallography Open Database", "before_relaxation": {"space_group": "I4_1/a", "origin_choice": 2, "cell": {"a": 5.243, "c": 11.374}, "sites": [["Ca", "4a", 0, 0.25, 0.125], ["W", "4b", 0, 0.25, 0.625], ["O", "16f", 0.1488, 0.0038, 0.7159]]}}, "measured": ["Measured at an unlisted temperature: a = 5.243 Å and c = 11.374 Å (Hazen et al., Journal of Physics and Chemistry of Solids, 1985; COD 9009627). The relaxed volume is 0.4% smaller. In the measured cell, the relaxed fractional coordinates put every atom within 0.07 Å of its measured place."], "notes_on_the_results": {"notes": ["Relaxed CaWO₄: space group I4_1/a, 12 atoms in the primitive cell, 12.98 Å³ per atom, 6.14 g/cm³", "Neighbours: Ca has 8 O (4 at 2.44 and 4 at 2.47 Å) [CaO₈ triangular dodecahedron]. W has 4 O at 1.79 Å [WO₄ tetrahedron, angles 107 to 114°]. O has 1 W at 1.79 Å and 2 Ca at 2.44 and 2.47 Å. The shortest Ca–W distance is 3.71 Å, Ca–Ca 3.86 Å and W–W 3.86 Å.", "Formation energy: −2.907 eV per atom, from fcc Ca (space group Fm-3m), bcc W (space group Im-3m) and O₂ molecules.", "Magnetism: no moments survive from a start with parallel spins.", "Band gap (r²SCAN+D4): 4.60 eV, direct, at Γ."]}, "run_times": {"this_calculation": ["r²SCAN+D4 single point, 2 runs (12 atoms): 16 s (75 k-points, spin-polarised) and 19 s (245 k-points) on 4 vCPUs (Intel Xeon).", "r²SCAN+D4 relaxation (12 atoms, 75 k-points, 15 steps): 55 s on 4 vCPUs (Intel Xeon).", "r²SCAN+D4 single point with band energies, 2 runs (12 atoms, 75 k-points): 3 s (bands at 3 k-points) and 24 s (bands at 80 k-points) on 4 vCPUs (Intel Xeon).", "Together these used 7.8 vCPU-minutes."]}}